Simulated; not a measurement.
{"material": "amorphous SiO₂/largely crystalline HfO₂ with an oxide layer of 75% Nb and 25% Al", "family": "dipole layers between amorphous silica and largely crystalline hafnia", "design": {"dopant": "Nb", "codopant": "Al", "share": 25}, "added_cations_1e14_per_cm2": {"Al": 1.81, "Nb": 5.44}, "method": "Learned potentials made this structure. NEP89 quenched the two films, and PET-MAD relaxed them, and then, with every mass set to 25 u, melted the middle of the stack at 5000 K, held it at 3200 K for 4.5 ps, cooled it to 1400 K in 9 ps and then to 100 K, and relaxed it. r²SCAN at 500 eV (PAW, Γ point, dipole correction) then relaxed it for up to 12 steps, towards 0.12 eV/Å. Atoms tagged 0 stayed where the potentials put them, and those tagged 2 moved as one body. The undoped stacks' and crystalline oxides' values were calculated beforehand in the DFT code, with the same PAW files. A threshold shift is the vacuum step of a blank, which is the same stack with a layer of HfO₂, less this stack's.", "check_against_measurements": "This method missed its check: for six elements, differences between mean shifts were 0.32 V off, where 0.25 was allowed and predicting no change gives 0.44. That supports a large change's direction, and not its size. The other quantities are unchecked. Measured with Al alone, in other stacks: +40 mV for each 10¹⁴/cm² (Suarez-Segovia et al., IEEE Electron Device Letters), and +0.12 V for 0.56 nm of its oxide (Zheng et al., IEEE Transactions on Electron Devices, 2022). No measured shift was compared for Nb.", "limits": "There is no silicon channel, gate metal or fixed charge, and the layer was put at the interface by hand. The potentials have no explicit long-range electrostatics. PET-MAD's energies favour large dipoles more than r²SCAN's do, so it probably exaggerates differences between layers. The slab's free faces can set its gap. The melt's height is fixed by an assumed volume for each oxide, which the added thickness mostly repeats.", "note": "This is one small glass. Its step scatters from glass to glass by 0.6 to 1.2 V, depending on the layer, so only the mean of many is a prediction. A state's shares are as the DFT code divides it among the atoms, and another division would give other shares.", "zero_of_the_shifts": "The blank only adds HfO₂ to HfO₂, which should shift nothing, yet its vacuum step lies 0.26 ± 0.05 V from that of the stack with no layer, for an unknown cause. So the zero of these shifts is unsure by about that much, and those from the blank were mostly more negative than the measured ones. This layer's mean shift is negative from the blank and positive from the stack with no layer, so the calculation doesn't show which way it moves a threshold.", "threshold_shift_of_all_cells_V": {"mean": -0.023, "standard_error": 0.067, "cells": 127, "mean_from_the_stack_with_no_layer": 0.238}, "r2SCAN": {"vacuum_step_hafnia_less_silica_eV": -0.906, "slab_gap_eV": 3.449, "highest_filled_state_shares": {"O": 0.95, "Si": 0.01, "Hf": 0.04, "Al": 0.0, "Nb": 0.0}, "lowest_empty_state_shares": {"O": 0.31, "Si": 0.01, "Hf": 0.03, "Al": 0.0, "Nb": 0.66}, "threshold_shift_V": -0.36, "largest_force_left_eV_per_angstrom": 0.117, "dopants": {"Al": {"effective_coordination_number": 4.38, "oxygen_bond_angstrom": 1.804, "share_of_its_oxygens_on_Si": 0.56, "share_of_its_oxygens_on_Hf": 0.44}, "Nb": {"effective_coordination_number": 4.31, "oxygen_bond_angstrom": 1.897, "share_of_its_oxygens_on_Si": 0.27, "share_of_its_oxygens_on_Hf": 0.32}}, "Si_O_Si_bridges": 41, "oxygens_on_one_Si": 13, "O_O_bonds": 0}, "structure_from_the_learned_potentials": {"cell_angstrom": [10.5, 10.5, 29.0], "elements": "O O Si O O O O O O Si Si O Si Si Si O O O Si O O O Si O O O Si Si O O Si O O O Si O Si O O Si O O O O O Si O Si O Si Si O O Si Si Si O O O O O Si O O O O Si Si O O O O Hf O O Hf Hf O O Hf O O O Hf O O O O O O O O O Hf O O O Hf Hf O O Hf O Hf O O Hf O Hf O Hf O O O Hf O Hf Hf O O O O O Hf Hf O Hf Hf Hf Hf O O O O O O Hf O O O O Hf O O O Al O Nb Nb O O O O Al Nb O O Nb Nb O O O O O O O O O O Nb", "tags": "01111011100000101111101111100001011011100010001001100011011011101101010121122121111122211211222211222111122221212111122222112112111111221122222211111111111111111111111111", "positions_angstrom": [[4.499, 5.243, 7.834], [6.219, 3.054, 11.309], [5.446, 4.443, 11.242], [8.338, 0.184, 13.889], [5.088, 4.84, 12.73], [5.368, 9.921, 7.664], [7.243, 3.803, 14.279], [2.19, 2.537, 9.203], [10.446, 5.956, 10.074], [0.792, 3.009, 8.485], [7.914, 2.068, 6.21], [8.447, 5.785, 8.344], [2.76, 0.124, 5.47], [0.438, 2.083, 5.7], [8.973, 6.434, 9.721], [2.792, 8.955, 5.056], [3.061, 2.23, 11.755], [9.056, 8.081, 9.602], [8.03, 5.083, 14.858], [8.644, 6.079, 13.733], [1.052, 8.709, 10.161], [0.823, 3.657, 5.315], [8.489, 7.032, 12.445], [6.122, 1.149, 9.631], [9.322, 9.926, 11.454], [8.438, 1.932, 10.989], [1.761, 1.979, 12.756], [3.788, 9.513, 7.857], [1.086, 4.467, 7.766], [6.609, 2.054, 5.205], [2.963, 7.455, 5.887], [3.17, 6.763, 9.739], [4.731, 3.863, 5.58], [9.71, 4.108, 11.96], [4.27, 5.653, 9.37], [4.02, 1.155, 5.051], [2.704, 3.227, 10.548], [10.026, 7.571, 12.064], [8.033, 6.242, 11.095], [8.201, 5.135, 6.886], [9.337, 1.757, 5.457], [6.716, 5.608, 6.318], [0.48, 1.835, 11.754], [8.079, 3.522, 6.914], [2.84, 0.066, 7.089], [6.01, 0.874, 8.08], [5.664, 5.74, 10.238], [5.057, 2.26, 5.738], [9.622, 5.495, 6.116], [9.805, 2.763, 11.115], [6.883, 1.61, 10.975], [3.342, 8.028, 7.364], [1.396, 0.926, 5.01], [5.08, 5.308, 6.305], [2.634, 8.264, 10.297], [6.793, 6.816, 16.822], [7.493, 1.018, 7.401], [2.009, 0.61, 13.52], [4.717, 2.318, 14.354], [1.676, 6.366, 5.904], [4.098, 4.096, 10.174], [8.031, 9.947, 12.488], [10.091, 3.019, 9.516], [4.261, 6.503, 5.507], [3.47, 9.38, 9.459], [6.724, 5.936, 15.448], [0.707, 5.04, 6.254], [10.052, 8.644, 10.76], [0.707, 1.94, 7.282], [1.789, 4.396, 10.99], [5.08, 1.998, 7.35], [6.759, 0.289, 11.906], [9.0, 4.694, 22.451], [5.411, 10.274, 20.346], [8.738, 9.464, 16.518], [3.749, 2.108, 23.557], [7.249, 2.108, 23.559], [2.932, 1.154, 15.848], [5.498, 6.057, 23.932], [1.833, 8.844, 18.532], [2.191, 10.197, 20.103], [5.744, 7.572, 19.949], [8.377, 6.951, 17.312], [9.03, 8.955, 18.539], [0.245, 8.831, 22.175], [9.002, 3.252, 23.981], [3.748, 8.83, 22.172], [1.921, 9.409, 16.631], [8.276, 2.037, 16.825], [3.753, 6.108, 21.973], [6.012, 5.995, 17.978], [8.822, 7.455, 19.893], [7.243, 8.829, 22.174], [8.993, 9.943, 22.458], [7.247, 6.11, 21.973], [8.994, 0.808, 23.931], [1.711, 4.848, 20.297], [0.172, 6.254, 19.896], [5.496, 9.947, 22.462], [7.253, 3.58, 22.165], [1.998, 3.25, 23.975], [0.255, 1.128, 19.832], [5.469, 5.006, 20.348], [5.348, 3.993, 18.472], [9.053, 4.99, 20.403], [0.249, 6.111, 21.972], [5.501, 4.696, 22.45], [5.497, 0.812, 23.938], [0.246, 7.354, 23.562], [9.013, 10.192, 20.369], [3.747, 7.354, 23.561], [4.347, 0.192, 17.992], [8.993, 8.498, 23.986], [3.703, 8.05, 18.435], [9.108, 3.41, 17.965], [1.922, 7.383, 20.044], [7.309, 6.012, 19.84], [0.247, 2.107, 23.555], [1.996, 6.055, 23.928], [3.751, 3.579, 22.163], [1.997, 0.808, 23.928], [0.245, 0.86, 21.972], [6.161, 8.273, 16.813], [7.273, 0.998, 19.946], [7.243, 7.354, 23.562], [0.05, 5.032, 18.185], [1.962, 3.708, 18.597], [1.996, 9.942, 22.456], [5.467, 9.035, 18.526], [3.867, 6.56, 19.862], [3.717, 2.565, 18.147], [8.892, 2.158, 19.667], [2.08, 2.218, 20.067], [0.157, 10.14, 18.5], [3.755, 0.86, 21.974], [1.997, 8.497, 23.984], [3.825, 1.155, 19.8], [1.562, 3.234, 13.785], [7.244, 0.86, 21.975], [0.249, 3.58, 22.161], [5.494, 8.501, 23.99], [2.001, 4.694, 22.45], [8.997, 6.057, 23.93], [5.5, 3.254, 23.976], [9.08, 4.775, 16.061], [0.472, 5.279, 11.609], [6.171, 0.597, 15.923], [4.578, 1.524, 16.446], [5.291, 3.975, 14.515], [3.583, 5.1, 18.515], [7.419, 4.208, 18.656], [0.207, 7.573, 18.091], [1.342, 5.878, 13.088], [10.073, 6.231, 16.877], [1.86, 4.74, 14.957], [10.283, 0.887, 15.587], [5.689, 2.271, 19.653], [1.316, 0.0, 15.244], [1.888, 7.699, 13.495], [5.452, 3.37, 16.5], [3.717, 4.989, 14.99], [7.278, 10.086, 18.522], [7.623, 8.376, 12.733], [2.847, 8.224, 11.886], [1.794, 3.846, 16.514], [3.199, 7.658, 14.586], [0.819, 6.225, 15.617], [0.695, 8.983, 14.227], [0.386, 2.424, 18.254], [8.179, 0.489, 15.757]]}, "structure_after_r2SCAN": {"cell_angstrom": [10.5, 10.5, 29.0], "elements": "O O Si O O O O O O Si Si O Si Si Si O O O Si O O O Si O O O Si Si O O Si O O O Si O Si O O Si O O O O O Si O Si O Si Si O O Si Si Si O O O O O Si O O O O Si Si O O O O Hf O O Hf Hf O O Hf O O O Hf O O O O O O O O O Hf O O O Hf Hf O O Hf O Hf O O Hf O Hf O Hf O O O Hf O Hf Hf O O O O O Hf Hf O Hf Hf Hf Hf O O O O O O Hf O O O O Hf O O O Al O Nb Nb O O O O Al Nb O O Nb Nb O O O O O O O O O O Nb", "tags": "01111011100000101111101111100001011011100010001001100011011011101101010121122121111122211211222211222111122221212111122222112112111111221122222211111111111111111111111111", "positions_angstrom": [[4.499, 5.243, 7.834], [6.258, 3.043, 11.289], [5.471, 4.422, 11.242], [8.36, 0.186, 13.87], [5.115, 4.805, 12.733], [5.368, 9.921, 7.664], [7.273, 3.758, 14.278], [2.193, 2.54, 9.2], [10.454, 5.916, 10.093], [0.792, 3.009, 8.485], [7.914, 2.068, 6.21], [8.447, 5.785, 8.344], [2.76, 0.124, 5.47], [0.438, 2.083, 5.7], [8.992, 6.412, 9.727], [2.792, 8.955, 5.056], [3.069, 2.207, 11.753], [9.088, 8.053, 9.602], [8.042, 5.05, 14.861], [8.64, 6.067, 13.742], [1.069, 8.688, 10.15], [0.823, 3.657, 5.315], [8.509, 7.023, 12.455], [6.116, 1.14, 9.63], [9.337, 9.907, 11.444], [8.455, 1.883, 10.96], [1.772, 1.93, 12.751], [3.788, 9.513, 7.857], [1.086, 4.467, 7.766], [6.609, 2.054, 5.205], [2.963, 7.455, 5.887], [3.206, 6.759, 9.743], [4.731, 3.863, 5.58], [9.721, 4.056, 11.971], [4.292, 5.638, 9.377], [4.02, 1.155, 5.051], [2.715, 3.212, 10.553], [10.046, 7.56, 12.073], [8.056, 6.23, 11.104], [8.201, 5.135, 6.886], [9.337, 1.757, 5.457], [6.716, 5.608, 6.318], [0.496, 1.792, 11.737], [8.079, 3.522, 6.914], [2.84, 0.066, 7.089], [6.01, 0.874, 8.08], [5.689, 5.716, 10.236], [5.057, 2.26, 5.738], [9.622, 5.495, 6.116], [9.816, 2.719, 11.111], [6.896, 1.586, 10.966], [3.342, 8.028, 7.364], [1.396, 0.926, 5.01], [5.08, 5.308, 6.305], [2.651, 8.254, 10.305], [6.796, 6.766, 16.822], [7.493, 1.018, 7.401], [2.024, 0.551, 13.502], [4.786, 2.262, 14.336], [1.676, 6.366, 5.904], [4.114, 4.08, 10.181], [8.049, 9.935, 12.478], [10.094, 3.01, 9.516], [4.261, 6.503, 5.507], [3.477, 9.378, 9.46], [6.71, 5.87, 15.452], [0.707, 5.04, 6.254], [10.075, 8.627, 10.762], [0.707, 1.94, 7.282], [1.809, 4.383, 11.003], [5.08, 1.998, 7.35], [6.771, 0.263, 11.891], [8.959, 4.641, 22.487], [5.371, 10.208, 20.376], [8.721, 9.482, 16.535], [3.708, 2.055, 23.593], [7.208, 2.056, 23.595], [2.959, 1.13, 15.834], [5.456, 6.004, 23.968], [1.807, 8.799, 18.552], [2.165, 10.151, 20.128], [5.698, 7.502, 19.975], [8.39, 6.951, 17.238], [9.006, 8.913, 18.531], [0.204, 8.778, 22.211], [8.96, 3.199, 24.017], [3.707, 8.777, 22.208], [1.936, 9.407, 16.664], [8.312, 2.032, 16.837], [3.711, 6.056, 22.009], [6.046, 5.93, 17.99], [8.768, 7.382, 19.855], [7.202, 8.776, 22.21], [8.952, 9.89, 22.494], [7.205, 6.057, 22.009], [8.953, 0.756, 23.967], [1.683, 4.805, 20.322], [0.139, 6.211, 19.922], [5.455, 9.894, 22.498], [7.212, 3.527, 22.201], [1.956, 3.197, 24.011], [0.233, 1.073, 19.873], [5.418, 4.95, 20.376], [5.332, 3.939, 18.499], [9.029, 4.929, 20.433], [0.208, 6.058, 22.008], [5.46, 4.644, 22.486], [5.456, 0.759, 23.974], [0.204, 7.3, 23.598], [8.983, 10.127, 20.401], [3.706, 7.302, 23.597], [4.329, 0.133, 18.003], [8.951, 8.445, 24.022], [3.666, 7.981, 18.473], [9.092, 3.381, 18.033], [1.872, 7.349, 20.086], [7.265, 5.951, 19.89], [0.206, 2.054, 23.591], [1.955, 6.002, 23.964], [3.71, 3.526, 22.199], [1.956, 0.755, 23.964], [0.203, 0.807, 22.008], [6.121, 8.206, 16.83], [7.246, 0.919, 19.984], [7.202, 7.301, 23.598], [0.024, 5.003, 18.209], [1.956, 3.652, 18.632], [1.955, 9.889, 22.492], [5.432, 8.961, 18.543], [3.812, 6.502, 19.903], [3.708, 2.508, 18.178], [8.856, 2.084, 19.689], [2.072, 2.168, 20.105], [0.13, 10.094, 18.539], [3.713, 0.807, 22.01], [1.955, 8.444, 24.02], [3.805, 1.094, 19.827], [1.556, 3.169, 13.79], [7.203, 0.807, 22.011], [0.208, 3.527, 22.197], [5.453, 8.448, 24.026], [1.959, 4.641, 22.486], [8.956, 6.004, 23.966], [5.458, 3.201, 24.012], [9.086, 4.742, 16.065], [0.477, 5.234, 11.628], [6.216, 0.574, 15.972], [4.597, 1.469, 16.463], [5.316, 3.927, 14.519], [3.571, 5.054, 18.542], [7.39, 4.144, 18.709], [0.196, 7.531, 18.096], [1.33, 5.831, 13.111], [10.072, 6.187, 16.877], [1.852, 4.667, 14.98], [10.322, 0.881, 15.575], [5.681, 2.201, 19.665], [1.339, -0.034, 15.245], [1.899, 7.646, 13.507], [5.43, 3.314, 16.518], [3.707, 4.899, 14.986], [7.241, 10.0, 18.571], [7.644, 8.366, 12.734], [2.845, 8.202, 11.895], [1.785, 3.79, 16.546], [3.194, 7.588, 14.609], [0.832, 6.165, 15.631], [0.718, 8.93, 14.262], [0.365, 2.391, 18.321], [8.212, 0.503, 15.744]]}, "run_times": ["melt and quench of 2 cells with the learned potential PET-MAD, 64 runs (170 atoms): 2,141 to 6,332 s each on 4 vCPUs (AMD EPYC, Intel Xeon).", "r²SCAN relaxation, 128 runs (170 atoms): 119 to 1,205 s each on 16 vCPUs (AMD EPYC, Intel Xeon).", "HSE06 single point, 4 runs (170 atoms): 407 to 812 s each on 16 vCPUs (AMD EPYC)."]}